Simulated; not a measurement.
{"formula": "C4H8Cl4O2Te", "space_group": "Cmcm", "property": "band gap", "method": {"name": "HSE06, without phonons or spin–orbit coupling, but for the values that name the coupling", "program": "dft", "known_error": ""}, "notes": ["HSE06's band edges were sought on its k-mesh, at points where the ground state's bands lie at or near their edges, and where its own levels pointed to a narrower gap. So a place that symmetry doesn't fix is usually taken from those bands, and is only rough.", "The change that spin–orbit coupling makes to the gap is from HSE06 made self-consistent with it.", "Coordinates of k are in the reciprocal axes of the conventional cell."], "values": {"band_gap_eV": 3.65, "gap_type": "indirect", "valence_top_at": "near k = (0.01, 0.75, 0)", "conduction_bottom_at": "Γ", "least_direct_gap_eV": 3.77, "least_direct_gap_at": "zone-boundary point k = (1, 0, 0)", "band_gap_with_spin_orbit_eV": 3.52, "least_direct_gap_with_spin_orbit_eV": 3.56}, "structure": {"cell": {"a": 9.54, "b": 7.779, "c": 13.347}, "sites": [["C", "16h", 0.1234, 0.0791, 0.0326], ["H", "16h", 0.1245, 0.1954, 0.5138], ["H", "16h", 0.2132, 0.078, 0.0831], ["O", "8f", 0, 0.0803, 0.0945], ["Te", "4c", 0, 0.2866, 0.25], ["Cl", "8f", 0, 0.4944, 0.1209], ["Cl", "8g", 0.2379, 0.8004, 0.25]], "relaxed_in": "r²SCAN+rVV10", "starting_structure": "a measured one from the Crystallography Open Database"}, "ground_state": {"method": "r²SCAN+rVV10", "program": "dft", "energy_above_hull_meV_per_atom": 178, "band_gap_eV": 2.84, "band_gap_with_spin_orbit_eV": 2.72, "magnetic_order": "none"}, "notes_on_the_results": {"notes": ["The remaining notes are on the crystal's structure and ground state.", "Its volume ends 7% smaller than in the measured structure from which it began. The calculation leaves out thermal and zero-point expansion.", "The crystal's relaxation began in space group P2_1/m with 38 atoms in the primitive cell, and ended within 0.03 Å of the higher symmetry of space group Cmcm."]}, "run_times": {"this_property": ["HSE06 single point with band energies, 2 runs (38 atoms): 37 s (10 k-points, bands at 3 k-points) and 58 s (18 k-points, bands at 10 k-points) on 16 vCPUs (Intel Xeon).", "HSE06+SOC single point with band energies (38 atoms, 10 k-points, bands at 3 k-points): 2.2 min on 32 vCPUs (Intel Xeon).", "Together these used 95 vCPU-minutes."]}}